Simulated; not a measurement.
{"formula": "Cu3Au2Al", "space_group": "Cmmm", "property": "electric field gradients and quadrupole couplings", "method": {"name": "r²SCAN", "program": "dft", "known_error": "In our tests on 74 crystals, 83 quadrupole couplings of various elements lay typically 10% from the measured ones, and within 25% four times in five, though small ones can be far off."}, "notes": ["Spin–orbit coupling is left out, which can move the gradients at and beside Au. In our tests it moved some heavy elements' by next to nothing, and Bi's in Bi₂Se₃ by over half."], "caution": "Some of these results are doubtful; see the notes after them.", "values": {"sites": null}, "structure": {"cell": {"a": 3.993, "b": 12.014, "c": 7.018}, "sites": [["Cu", "4k", 0, 0, 0.2526], ["Cu", "8n", 0, 0.3257, 0.2654], ["Au", "2b", 0.5, 0, 0], ["Au", "2c", 0.5, 0, 0.5], ["Au", "4i", 0, 0.166, 0], ["Al", "4j", 0, 0.1607, 0.5]], "relaxed_in": "r²SCAN", "starting_structure": "a calculated one from the Alexandria database"}, "ground_state": {"method": "r²SCAN", "program": "dft", "energy_above_hull_meV_per_atom": 52, "magnetic_order": "none"}, "notes_on_the_results": {"notes": ["The gradients are for atoms at rest. Vzz is the tensor's principal value of largest size, in 10²¹ V/m², and η its asymmetry. C_Q is the size of eQVzz/h, for ¹⁹⁷Au, which has spin 3/2 and Q = +547 mb (Stone, IAEA, INDC(NDS)-0833, 2021). A site's number counts its element's sites in the structure's order. None is given as a value, since a gradient at Au didn't settle.", "At Au1, Vzz = +10.7 along c and η = 0.64, so ¹⁹⁷Au has C_Q = 141 MHz and its NQR line at 75.4 MHz.", "The gradient at Au2 didn't settle, since its Vzz of about −1.95 changes by 0.79 on a coarser mesh of k-points.", "At Au3, Vzz = +6.80 along c and η = 0.63, so ¹⁹⁷Au has C_Q = 90.0 MHz and its NQR line at 47.9 MHz. A coarser mesh of k-points changes it by 8%.", "By Löwdin's projections, Au1's d orbitals hold 9.76 electrons, and dxy + dx²−y² − (dxz + dyz)/2 − dz² is −0.01, with z along the axis of Vzz; Au3's d orbitals hold 9.74 electrons, and dxy + dx²−y² − (dxz + dyz)/2 − dz² is 0.00, with z along the axis of Vzz. These counts move charge from anions to cations, so they compare only between sites with like neighbours, and to about 0.03 electron. A positive imbalance makes Vzz more positive, but uneven p orbitals, which aren't counted, often outweigh it.", "Vzz at other sites: Cu1 +1.81 (with η = 0.82, so of unsure sign), Cu2 −2.18, Al +0.08. Vzz at Al is unsure, since it changes much with the k-points.", "At another element's site that isn't called unsure, a coarser mesh of k-points may change the gradient by up to a quarter, or by 0.04 × 10²¹ V/m² where it is small.", "The remaining notes are on the crystal's structure and ground state.", "The crystal's relaxation began in space group C2/m with 12 atoms in the primitive cell, and ended within 0.03 Å of the higher symmetry of space group Cmmm."]}, "run_times": {"this_property": ["r²SCAN single point with electric field gradients, 2 runs (12 atoms, 800 eV cutoff): 50 s (1,120 k-points) and 57 s (540 k-points) on 16 vCPUs.", "r²SCAN single point (12 atoms, 540 k-points): 19 s on 16 vCPUs (Intel Xeon).", "Together these used 34 vCPU-minutes."]}}